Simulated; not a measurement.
{"formula": "CaIn2P2", "space_group": "P6_3/mmc", "property": "self-trapping of a carrier as a small polaron", "of": {"carrier": "hole"}, "method": {"name": "r²SCAN supercell at one k-point, searched from several distortions in PBEsol, with the carrier's self-interaction avoided by taking its energy from an orbital of the distorted, neutral cell and its forces from a run with a twentieth of it", "program": "VASP 6.6.1, with our DFT code for the permittivities", "known_error": "In 34 cases in oxides and halides, of which only three were free holes, it agreed with measurement on whether a carrier traps itself."}, "notes": ["A starting distortion around a single atom was calculated for In, P and Ca."], "values": {"trapping_energy_eV": 0.0}, "structure": {"cell": {"a": 4.048, "c": 17.479}, "sites": [["Ca", "2a", 0, 0, 0], ["In", "4f", "1/3", "2/3", 0.1701], ["P", "4f", "1/3", "2/3", 0.6027]], "relaxed_in": "r²SCAN", "starting_structure": "a measured one from the Crystallography Open Database"}, "ground_state": {"method": "r²SCAN", "program": "our DFT code", "energy_above_hull_meV_per_atom": 0, "magnetic_order": "none"}, "notes_on_the_results": {"notes": ["The supercell has 70 atoms, and its images lie 10.7 Å apart. In that cell, at one mean-value k-point, away from Γ, VASP relaxed five starting distortions with PBEsol, in which none bound the hole, and then the likeliest of them with r²SCAN. In r²SCAN, at that k-point, the undistorted cell's highest filled orbital is 59% on P, 34% on In and 7% on Ca, counting only what lies within spheres about the atoms.", "No self-trapped hole was found. From the likeliest starting structure it spread too far to count as localised in both functionals, even when the forces that it exerts on the atoms were artificially increased. So the trapping energy is given as 0. A large polaron, wider than the cell, isn't ruled out.", "The remaining notes are on the crystal's structure and ground state.", "At its size, the gap in r²SCAN is typically 20 to 40% too narrow, by our tests, and can be under half the real one."]}, "run_times": {"this_property": ["Our DFT code, r²SCAN single point (10 atoms, 72 k-points): 11 s on 4 vCPUs (Intel Xeon Platinum 8488C).", "Our DFT code, r²SCAN DFPT Γ-point phonons, permittivity and Born charges with their ground state (10 atoms, 128 k-points, further k-points of its own for the field's response): 95 s on 16 vCPUs (Intel Xeon)."]}}